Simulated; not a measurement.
{"formula": "Sc2Se2S", "space_group": "C2/m", "property": "band gap", "method": {"name": "HSE06, without phonons or spin–orbit coupling, but for the values that name the coupling", "program": "dft", "known_error": "In our tests on 150 semiconductors to which it gave 1 to 4 eV, HSE06 missed the measured gap by 0.3 eV on average, and was up to about 1 eV too narrow in ionic ones."}, "notes": ["In our tests on 16 gaps under 4 eV, HSE06 with the coupling was 0.2 eV narrower than measured on average, and it can be 1 eV narrower in an ionic crystal.", "Coordinates of k are in the reciprocal axes of the conventional cell."], "values": {"band_gap_eV": 1.71, "gap_type": "indirect", "valence_top_at": "Γ", "conduction_bottom_at": "zone-boundary point k = (1, 0, 0)", "least_direct_gap_eV": 1.8, "least_direct_gap_at": "Γ", "band_gap_with_spin_orbit_eV": 1.64}, "structure": {"cell": {"a": 12.146, "b": 5.434, "c": 7.76, "beta": 112.04}, "sites": [["Sc", "4i", 0.0078, 0, 0.279], ["Sc", "4i", 0.3284, 0, 0.9026], ["Se", "4i", 0.1663, 0, 0.0789], ["Se", "4i", 0.4914, 0, 0.756], ["S", "4i", 0.154, 0, 0.602]], "relaxed_in": "r²SCAN", "starting_structure": "a calculated one from the Alexandria database"}, "ground_state": {"method": "r²SCAN", "program": "dft", "energy_above_hull_meV_per_atom": 68, "band_gap_eV": 1.2, "magnetic_order": "none"}, "notes_on_the_results": {"notes": ["The gap with spin–orbit coupling is HSE06's, less the 0.07 eV that the coupling takes from the gap in r²SCAN on this structure.", "The remaining notes are on the crystal's structure and ground state.", "Another structure of this formula, one from Alexandria in space group Immm, lies 33 meV per atom below the crystal."]}, "run_times": {"this_property": ["HSE06 single point with band energies (10 atoms, 60 k-points, bands at 4 k-points): 38 s on 16 vCPUs (AMD EPYC).", "r²SCAN+SOC single point with band energies (10 atoms, 36 k-points, with a search for the band edges over many further k-points): 16 s on 16 vCPUs (AMD EPYC).", "Together these used 14 vCPU-minutes.", "Of these, the runs added for a study of the band edges with spin–orbit coupling (methods run: r²SCAN+SOC) used 4.3 vCPU-minutes.", "A calculation may also rest on runs that weren't added for it."]}}